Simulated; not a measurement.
{"formula": "ErPtBi", "space_group": "F-43m", "property": "surface energy and work function", "of": {"face": "(1 0 0)", "terminations": ["Pt, with ErBi at 1.66 Å beneath it as cut", "ErBi, with Pt at 1.66 Å beneath it as cut"]}, "method": {"name": "r²SCAN on a slab", "program": "our DFT code", "known_error": "In our r²SCAN tests, work functions were 0.2 eV too low on average and up to 0.7 (37 faces of 16 crystals), and five elements' mean surface energies within 21% of measurement; compounds' are untested."}, "notes": ["The surface stress is rough: in our test on one face of a metal, it went from 0.8 to 1.9 N/m with the mesh and the thickness.", "The cut breaks 9.0 Er–Bi (3.33 Å), 9.0 Er–Pt (2.88 Å) and 9.0 Pt–Bi (2.88 Å) bonds per nm², for the two new faces together.", "The slab's two sides differ, so its energy and stress are their means, and any pair of numbers is in the order of the terminations.", "The slab is bare and stoichiometric. A learned potential (PET-OMat) chose its cut and starting positions, from which r²SCAN relaxed it, with its middle held. A reconstruction may have been missed, and no other thickness was tried.", "The values leave out spin–orbit coupling.", "The remaining notes are on the crystal's structure and ground state.", "Er is calculated as trivalent, with its 4f electrons held in the core, so their moment and levels are left out. Its PAW file is pslibrary's, regenerated with an added f projector that was set by agreement with VASP.", "The ground state's values with spin–orbit coupling are our DFT code's without it, plus the changes that VASP finds in r²SCAN, since our DFT code can't add it with our PAW files that hold 4f electrons in the core."], "caution": "The crystal's structure or ground state is in some doubt; see the notes after the results.", "values": {"mean_surface_energy_J_per_m2": 1.25, "work_function_eV": [3.89, 3.25], "mean_tensile_surface_stress_averaged_over_directions_N_per_m": 0.2, "outer_atoms_move_out_from_slab_middle_A": [{"Pt": -0.34}, {"Er": -0.13, "Bi": 0.13}]}, "structure": {"cell": {"a": 6.652}, "sites": [["Er", "4a", 0, 0, 0], ["Pt", "4c", 0.25, 0.25, 0.25], ["Bi", "4b", 0.5, 0.5, 0.5]], "relaxed_in": "r²SCAN", "starting_structure": "a calculated one from the Materials Project", "slab": {"atoms": 15, "thickness_A": 16.6, "surface_cell": {"a": 4.7, "b": 4.7, "gamma": 90.0}}}, "ground_state": {"method": "r²SCAN", "program": "our DFT code", "energy_above_hull_meV_per_atom": 0, "magnetic_order_without_4f_moments": "none"}, "notes_on_the_results": {"notes": ["Another cut of this face gives 1.15 J/m².", "The remaining notes are on the crystal's structure and ground state.", "The ground state's bands, in r²SCAN, touch or overlap only slightly, and that functional can close a real gap."]}, "run_times": {"this_property": ["The learned potential PET-OMat, first guess at the structure, which DFT may not use (3 atoms): 9 s on 4 vCPUs (AMD EPYC).", "The learned potential PET-OMat, screening and relaxations of candidate slabs, 3 runs (at most 112 atoms): from 21 s (1 face) to 89 s (8 faces) on 16 vCPUs (AMD EPYC), summing to 2.3 min.", "Our DFT code, r²SCAN relaxation in a fixed cell, 4 runs (cell with vacuum): from 10 s (12 atoms, 64 k-points, 4 steps) to 38 s (30 atoms, 36 k-points, 4 steps) on 16 vCPUs (AMD EPYC), summing to 94 s.", "Our DFT code, r²SCAN single point, 3 runs (cell with vacuum): from 24 s (15 atoms, 144 k-points) to 45 s (30 atoms, 81 k-points) on 16 vCPUs (AMD EPYC), summing to 96 s.", "Our DFT code, r²SCAN single point, 5 runs: from 61 s (3 atoms, 2,448 k-points) to 2.4 min (3 atoms, 3,024 k-points) on 4 vCPUs (Intel Xeon), summing to 7.7 min.", "Together these used 2.0 vCPU-hours.", "These runs were for 4 cuts of its faces together."]}}